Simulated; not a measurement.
{"formula": "La4MgRu", "space_group": "F-43m", "property": "optical response and colour of a metal", "method": {"name": "r²SCAN", "program": "dft", "known_error": "In our tests on 21 metals, its reflectance near 633 nm missed the measured one by 4 percentage points in the median, but by 19 to 28 in copper, TiN and AuAl₂, and in an earlier test by 38 in VN."}, "notes": ["The spectrum is that of independent particles, without local fields or spin–orbit coupling. The free electrons' damping isn't calculated, but taken as 0.1 eV. The transitions between bands are smeared by 0.1 eV, and their lifetimes, which would smooth peaks and dips, are left out.", "A reflectance is a flat surface's at normal incidence, and the colour is that of its mirror reflection in daylight. They and ε are means over polarisations. The film is free-standing and has that mean ε, and the sunlight is AM1.5G. The sphere is far smaller than the wavelength, and a value for a range is a mean over photon energy.", "r²SCAN misplaces the f levels of La, so the transitions from or to them are unreliable.", "The lowest plasmon is taken as the first energy at which ε₁ rises through zero with an ε₂ under 2, or under 5 if that zero is sharp. The strongest peak of energy loss can lie far higher. Over 8 eV ε₁ often grazes zero, so the plasmon can be many eV wide, and another zero could have counted. Its energy hasn't been tested against measurement."], "values": {"unscreened_plasma_energy_of_free_electrons_eV": 1.29, "lowest_plasmon_eV": 10.19, "interband_onset_eV": null, "reflectance_percent": {"450 nm": 58, "550 nm": 61, "633 nm": 64, "650 nm": 64}, "permittivity_at_633_nm": {"ε1": -9.0, "ε2": 22}, "interband_ε2": {"0.5 eV": 108, "0.75 eV": 72, "1 eV": 57, "1.25 eV": 40, "1.5 eV": 31, "2 eV": 21, "3 eV": 13, "5 eV": 4.6}, "plasmonic_quality_−ε1/ε2_at_633_nm": 0.41, "colour_CIELAB": {"L*": 83, "a*": 1, "b*": 4, "C*": 4}, "sunlight_absorbed_by_an_opaque_piece_percent": 35, "daylight_through_a_10_nm_film_percent": 23, "absorption_of_a_small_sphere_in_water_um2_per_um3": {"400 to 700 nm": 16, "700 to 1350 nm": 4.0}, "mean_interband_ε2_from_800_to_2500_nm": 57}, "structure": {"cell": {"a": 14.325}, "sites": [["La", "16e", 0.0939, 0.0939, 0.0939], ["La", "24f", 0.3095, 0, 0], ["La", "24g", 0.5634, 0.25, 0.25], ["Mg", "16e", 0.3275, 0.3275, 0.3275], ["Ru", "16e", 0.8858, 0.8858, 0.8858]], "relaxed_in": "r²SCAN", "starting_structure": "a calculated one from the Materials Project"}, "ground_state": {"method": "r²SCAN", "program": "dft", "energy_above_hull_meV_per_atom": 0, "magnetic_order": "none"}, "notes_on_the_results": {"notes": ["With the transitions between bands, the lowest plasmon lies at 10.19 eV, where the mean ε₁ rises through zero and ε₂, with the free electrons' part, is 0.66.", "The mean ε₂ of the transitions between bands is already over 1 at 0.3 eV, the lowest energy that is looked at, so no onset is given. A clear window, in which it stays under 1 just above the plasmon, is looked for only where the plasmon lies under 5 eV.", "The absorption of a small sphere of it in water has no strong, clear peak between 0.5 and 5 eV, but rises to 113 μm² per μm³ by 5 eV. The sphere's plasmon needs ε₁ near −3.5 and a small ε₂."]}, "run_times": {"this_property": ["r²SCAN single point with independent-particle optics (24 atoms, 5×5×5 k-mesh, 409 empty bands): 53 min on 16 vCPUs (AMD EPYC)."]}}